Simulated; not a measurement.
{"formula": "V(PO4)F", "space_group": "P-1", "property": "effective masses", "method": {"name": "r²SCAN+U without spin–orbit coupling or phonons, as the bare bands' conductivity masses, averaged over each edge's carriers at 300 K", "program": "The DFT code and BoltzTraP2 26.3.1"}, "notes": ["A carrier's mass is the harmonic mean over directions.", "The distance to the next band is the least at one k-point, among the states within 0.1 eV of the edge.", "A density-of-states mass is that of one band with both spins which would hold as many carriers.", "The moments are held in their order, which a real crystal may have lost at 300 K. Another order, even of nearly the same energy, can halve or double a heavy mass.", "These masses can depend strongly on the U, and with the same U two codes differed by a quarter in one of our tests. Real carriers in such a crystal may hop as small polarons, which are left out.", "Coordinates of k are in the reciprocal axes of the conventional cell.", "The remaining notes are on the crystal's structure and ground state.", "r²SCAN+U can choose the wrong magnetic order, or give one to a crystal that really has none.", "A U can give moments to a compound with one d electron that really has none, as it does the metal SrVO₃, and VO₂, whose ions really pair."], "caution": "Some of these results are doubtful; see the notes after them.", "structure": {"cell": {"a": 5.107, "b": 5.133, "c": 7.234, "alpha": 108.01, "beta": 109.4, "gamma": 94.69}, "sites": [["V", "1a", 0, 0, 0], ["V", "1h", 0.5, 0.5, 0.5], ["P", "2i", 0.1221, 0.4253, 0.7613], ["O", "2i", 0.1614, 0.2696, 0.9123], ["O", "2i", 0.1745, 0.6616, 0.4092], ["O", "2i", 0.1874, 0.7447, 0.8867], ["O", "2i", 0.3436, 0.3708, 0.6592], ["F", "2i", 0.32, 0.1509, 0.2658]], "relaxed_in": "r²SCAN+U (U = 1 eV on V)", "starting_structure": "a calculated one from the Alexandria database"}, "values": {"electron_mass_mₑ": 3.1, "electron_masses_by_direction_mₑ": {"at 8° from a": 1.5, "at 21° from the normal to the ac plane": 5.1, "at 14° from [01−1]": 9.3}, "electron_density_of_states_mass_mₑ": 2.7, "effective_density_of_conduction_states_at_300_K_per_cm3": 1.1e+20, "conduction_bottom_at": "Γ", "distance_to_the_next_conduction_band_of_its_spin_eV": 0.02, "distance_to_the_conduction_bottom_of_the_other_spin_eV": 0.87, "hole_mass_mₑ": 9.4, "hole_masses_by_direction_mₑ": {"at 12° from [01−1]": 5.7, "at 20° from the normal to the bc plane": 9.4, "at 18° from [1−1−1]": 28}, "hole_density_of_states_mass_mₑ": 8.1, "effective_density_of_valence_states_at_300_K_per_cm3": 5.8e+20, "valence_top_at": "near k = (0.09, −0.15, 0.01)", "distance_to_the_next_valence_band_of_its_spin_eV": 0.02, "distance_to_the_valence_top_of_the_other_spin_eV": 0.85}, "ground_state": {"method": "r²SCAN+U", "program": "dft", "energy_above_hull_meV_per_atom": 6, "magnetic_order": "ferromagnetic"}, "notes_on_the_results": {"notes": ["The valence band comes within 0.02 eV of its top at Γ too.", "The gap of these bands, 1.26 eV, is well under HSE06's, 2.84, but HSE06 can overstate the gaps of such compounds, so either may be the nearer.", "The remaining notes are on the crystal's structure and ground state.", "The crystal lies 6 meV per atom above another structure of this formula, one from the Materials Project in space group C2/c."], "on_the_method": {"known_error": "We have no test on magnets or on bands as narrow as its electrons' and holes', whose masses depend strongly on the functional and the U, and whose real carriers often hop as small polarons."}}, "run_times": {"this_property": ["r²SCAN+U single point with band energies, 6 runs (14 atoms, 336 k-points, spin-polarised): from 20 s (bands at 1 k-point) to 49 s (bands at 320 k-points) on 16 vCPUs (AMD EPYC), summing to 3.3 min.", "BoltzTraP2, band interpolation and Boltzmann transport (14 atoms, 6 bands, 710 irreducible k-points): 12 s on 4 vCPUs (AMD EPYC).", "Together these used 54 vCPU-minutes."]}}